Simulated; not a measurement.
{"formula": "Sr2BiFeO6", "space_group": "P2_1/c", "property": "magnetic ground state among collinear orders", "method": {"name": "r²SCAN+U (U = 2.5 eV on Fe)", "program": "dft", "known_error": "On oxides and halides with a U in our tests, it told rightly whether a magnet has a net moment or is an antiferromagnet in 158 of 184, missed measured ordered moments by 0.3 μB on average, and gave an order to 10 of 11 that really have none. Its competing phases and elements may have used one too. Put on one zero, their energies agreed within 0.13 meV per atom in nine of ten, but about one magnetic run in fifty ended in another state."}, "notes": ["The moments are spins alone, and a site's is that within a sphere whose radius is about 0.4 of its atom's shortest bond.", "A label such as O2 counts that element's sites, in the structure's order.", "The values with spin–orbit coupling rest on a further run, with no atom moved and the spins started along c. All the others leave it out.", "In our tests on oxides, the gap in r²SCAN with a U missed measured ones by 0.5 eV on average, and was about as often too wide as too narrow."], "caution": "Some of these results are doubtful; see the notes after them.", "values": {"magnetic_order": "antiferromagnetic", "kind_of_order_is_decided_in_this_method": true, "net_moment_μB_per_formula_unit": 0.0, "site_moments_μB": {"Fe": [3.95, -3.95], "O2": [0.06, -0.06], "O3": [0.06, -0.06]}, "with_spin_orbit": {"sizes_of_spin_moments_μB": {"Fe": 3.95}}, "without_it_on_the_same_k_points": {"sizes_of_spin_moments_μB": {"Fe": 3.95}}, "list_of_orders": [{"order": "the ground state's order (spins opposed in 2/3 of the Fe–Fe pairs at 5.73 Å)", "energy_meV_per_magnetic_atom": -77}, {"order": "spins opposed in half of the Fe–Fe pairs at 5.73 Å", "energy_meV_per_magnetic_atom": -54}, {"order": "spins opposed in 1/3 of the Fe–Fe pairs at 5.73 Å", "energy_meV_per_magnetic_atom": -37}, {"order": "parallel spins", "energy_meV_per_magnetic_atom": 0}]}, "structure": {"cell": {"a": 5.726, "b": 5.735, "c": 9.886, "beta": 125.24}, "sites": [["Sr", "4e", 0.2567, 0.0287, 0.7507], ["Bi", "2a", 0, 0, 0], ["Fe", "2d", 0.5, 0, 0.5], ["O", "4e", 0.1898, 0.013, 0.2559], ["O", "4e", 0.2571, 0.7122, 0.0349], ["O", "4e", 0.3237, 0.2223, 0.0354]], "relaxed_in": "r²SCAN+U (U = 2.5 eV on Fe)", "starting_structure": "a calculated one from the Alexandria database"}, "ground_state": {"method": "r²SCAN+U", "program": "dft", "energy_above_hull_meV_per_atom": 0}, "notes_on_the_results": {"notes": ["By their coarse meshes of k-points, the list's energies can be several meV off.", "Spins are opposed in 2/3 of the Fe–Fe pairs at 5.72 Å and in none at 8.07 Å. The spins form alternating (001) layers, 4.0 Å apart.", "This is the lowest state found from nine collinear starts. The list's distances and energies, per Fe, are from rougher runs with fewer k-points, on the structure relaxed from parallel spins. With the two compared states relaxed and with the full k-points, this state lies 80 meV per Fe below parallel spins. The list leaves out further states, from −47 up."]}}